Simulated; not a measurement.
{"compound": "In2(C5H9O2)2(Et)4", "formula": "C18H38In2O4", "g_per_mol": 548.1, "ligands_with_charges_guessed_from_their_bond_lengths": {"C5H9O2": "[O-]CC1CCCO1, bound by 2 O to 2 metal atoms in the start", "Et": "C[CH2-], bound by 1 C in the start"}, "crystal": "This packing is hypothetical. The start is the measured structure of Al2(C5H9O2)2(Et)4 (at 203 K, 2005, doi:10.1021/om0493199; COD 4060160), with its Al replaced by In. A real crystal of the compound, if there is one, may pack or join in another way, which would probably make it less volatile. As it's used here, it's in P2_1/c and is made of molecules, with 4 C18H38In2O4 in a primitive cell.", "method": "Plane-wave PAW DFT in VASP 6.6.1, at 520 eV, without spin–orbit coupling. rev-vdW-DF2 relaxed the crystal, with its cell and in its starting symmetry unless a mode at Γ proved clearly unstable, and the free molecule. r²SCAN-D4, r²SCAN+rVV10 and, in all but the dearest crystals, PBE0-D4 are single points on those structures. The compound is taken to stay this crystal and to evaporate whole: melting, other crystal forms, the loss of a ligand and decomposition weren't calculated, so a value doesn't show that it can be sublimed. Each molecule is in a cube that keeps it over 9 Å from its images, with a dipole correction. The crystal's k-mesh is 2×1×1 for its energies, in a primitive cell of 8.1×15.5×18.4 Å, and repeats over at least 10.5 Å for its relaxation. PBE0's exact exchange is cut off at 7 Å in both phases. No other size of molecule was tried in the vapour. Its vibrations weren't calculated, so it has no vapour pressure, and the crystal's stability is untested.", "known_errors": ["In a check against measurements, rev-vdW-DF2 met our marks for enthalpies and temperatures, but missed our mark for changes between like compounds. They're mostly halides, carbonyls, cyclopentadienyls and β-diketonates, with no amide or alkoxide. Some vibrations, single points and gases' shapes were redone after its first scores.", "On 69 measured crystals the enthalpy's mean error was 13% in rev-vdW-DF2, 13% in r²SCAN-D4, 19% in r²SCAN+rVV10 and 11% in PBE0-D4, with biases of +8%, +3%, +17% and +3%. Part of that is the measurements', as two of one compound differ by 13% on average, in the 39 that have several. In rev-vdW-DF2 the change between 92 like pairs was off by 14 kJ/mol (81% of its mean size), with the right sign in 40 of the 53 changes of 10 kJ/mol or more.", "On 29, the kelvins at which a measured pressure is reached were off by 8%, 12%, 8% and 12%, in that order of methods, and the pressures by a mean 1.0, 1.6, 1.0 and 1.7 powers of ten. For the 16 metal-organics, hypothetical packings included, log10 of the calculated pressure over the measured one averaged +1.2, +1.9, +0.1 and +2.4, and 9 M(acac)3's entropies of sublimation were 12 to 20% too high, which r²SCAN+rVV10's high enthalpies offset.", "Hypothetical packings were off by 24% in 25 enthalpies and 15% in 6 temperatures, in rev-vdW-DF2. The worst temperature, ZrBr4's, was off by -44%.", "A second DFT program, our DFT code, repeated 44 early crystals' static energies on the same structures. It differed by a mean 1.5% in r²SCAN+rVV10, but was always lower in rev-vdW-DF2: by 4 to 7% for compounds with carbon, and by up to 18% for halides.", "In small crystals, 680 eV (six tested) or finer grids (five) moved the static energies by 0.6% at most. Another 3 Å on the least vacuum and the mesh's least repeat (eleven) moved them by up to 0.3%, or 2% in SbI3. A larger cell for the vibrations moved six crystals' entropies by up to 1.6%, and their lowest optical modes by up to 7%, but in 39 whose first cell had forces of over 0.04 eV/Å it moved the entropy by up to 6%, and in 17 of those a low mode by 10 to 58%. ", "For a random 30 early molecules of over 35 atoms, a longer search of the gas's shapes, from another seed, gained at most 0.6 kJ/mol (0.3% of the static energy). "], "spin": {"net_unpaired_electrons": "0", "about": "No other spin of the crystal's own molecule was calculated. The monomer's spin was chosen separately."}, "sublimation": [{"change": "In2(C5H9O2)2(Et)4, crystal → In2(C5H9O2)2(Et)4, gas", "static_energy_kJ_per_mol": {"rev-vdW-DF2": 129.5, "r²SCAN-D4": 118.0, "r²SCAN+rVV10": 134.9, "PBE0-D4": 114.9, "range": "20.0 kJ/mol, 16% of their mean size"}, "enthalpy_at_298_K_kJ_per_mol_guessed_as_2RT_less": {"rev-vdW-DF2": 124.6, "r²SCAN-D4": 113.1, "r²SCAN+rVV10": 129.9, "PBE0-D4": 109.9, "range": "20.0 kJ/mol, 17% of their mean size"}}, {"change": "1/2 In2(C5H9O2)2(Et)4, crystal → InC9H19O2 (the monomer), gas", "static_energy_kJ_per_mol": {"rev-vdW-DF2": 142.7, "r²SCAN-D4": 143.2, "r²SCAN+rVV10": 153.8, "PBE0-D4": 140.5, "range": "13.3 kJ/mol, 9% of their mean size"}, "enthalpy_at_298_K_kJ_per_mol_guessed_as_2RT_less": {"rev-vdW-DF2": 137.7, "r²SCAN-D4": 138.3, "r²SCAN+rVV10": 148.8, "PBE0-D4": 135.5, "range": "13.3 kJ/mol, 9% of their mean size"}}], "parts_of_the_first_static_energy_kJ_per_mol": {"parting_the_rigid_molecules_in_rev-vdW-DF2": 144.2, "their_relaxing_in_the_gas_in_rev-vdW-DF2": -14.7, "the_D4_term_of_r²SCAN-D4": 80.5, "the_D4_term_of_PBE0-D4": 126.9}, "in_rev-vdW-DF2": {"mean_bonds_Å": {"relaxed_crystal": {"In–O": 2.342, "In–C": 2.186}, "gas": {"In–O": 2.357, "In–C": 2.184}}, "crystal": {"density_g_per_cm3": 1.582, "short_contacts_between_molecules_Å": {"C···H": 2.69, "H···H": 2.19, "C···C": 3.59, "In···C": 4.27}, "space_group": "P2_1/c", "hall_symbol": "-P 2ybc", "cell_Å_and_degrees": [15.511, 8.12, 22.747, 90.0, 126.554, 90.0], "fractional_sites": "In 0.6023 0.5979 0.0834; In 0.8857 0.9788 0.4070; O 0.6309 0.4200 0.1892; O 0.5031 0.3764 0.0394; O 0.9372 0.7743 0.3460; O 0.0530 0.9038 0.4855; C 0.8127 0.6912 0.1019; C 0.4148 0.7831 0.0703; C 0.6182 0.4717 0.2448; C 0.4764 0.2908 0.0804; C 0.5388 0.3513 0.2404; C 0.5549 0.1944 0.2102; C 0.5771 0.2619 0.1579; C 0.7533 0.5393 0.1009; C 0.5351 0.8018 0.1074; C 0.8288 0.6491 0.4466; C 0.8499 0.1208 0.2664; C 0.8904 0.6280 0.3012; C 0.0913 0.7608 0.4728; C 0.9767 0.5644 0.2947; C 0.0799 0.5991 0.3713; C 0.0545 0.7584 0.3942; C 0.7734 0.8035 0.4005; C 0.8745 0.1799 0.3389; H 0.7628 0.7621 0.0505; H 0.8873 0.6588 0.1084; H 0.8351 0.7765 0.1468; H 0.3696 0.7708 0.0104; H 0.3806 0.8902 0.0801; H 0.3967 0.6726 0.0895; H 0.6976 0.4664 0.2986; H 0.5901 0.6003 0.2337; H 0.4411 0.1687 0.0554; H 0.4161 0.3592 0.0826; H 0.5550 0.3321 0.2940; H 0.4559 0.3966 0.2021; H 0.4839 0.1135 0.1817; H 0.6242 0.1229 0.2545; H 0.6334 0.1859 0.1551; H 0.8035 0.4672 0.1518; H 0.7310 0.4566 0.0553; H 0.5811 0.8167 0.1672; H 0.5506 0.9133 0.0871; H 0.8666 0.5770 0.4265; H 0.7726 0.5655 0.4469; H 0.8930 0.6808 0.5041; H 0.9156 0.0444 0.2757; H 0.8366 0.2242 0.2301; H 0.7773 0.0429 0.2354; H 0.8152 0.6650 0.2489; H 0.8717 0.5367 0.3283; H 0.1804 0.7563 0.5099; H 0.0614 0.6473 0.4826; H 0.9756 0.6359 0.2531; H 0.9666 0.4332 0.2797; H 0.0958 0.4985 0.4091; H 0.1509 0.6122 0.3717; H 0.0858 0.8685 0.3841; H 0.7329 0.8705 0.4200; H 0.7114 0.7716 0.3427; H 0.8119 0.2652 0.3292; H 0.9512 0.2478 0.3717"}, "gas": {"In2(C5H9O2)2(Et)4": {"search": "The learned potential OrbMol-v2 relaxed 48 shaken starts, with any groups turned, and no other isomer tried. DFT relaxed the shape that it has in the crystal's start, and the potential's lowest. The second ended lower, by 6.6 kJ/mol.", "ligand_atoms_at_bonding_distance": "In has 2 C and 3 O (×2)", "dipole_D": 0.65, "structure_Å": "In -1.803 -0.082 0.189; In 1.713 0.266 -0.215; O -2.523 -2.098 -1.304; O 2.479 2.088 1.504; O -0.073 -0.967 -0.836; O -0.003 1.115 0.863; C -1.042 -2.214 2.317; C -2.121 1.392 -2.556; C 1.529 3.017 -1.645; C 2.495 -2.672 0.530; C -3.592 -2.188 -2.277; C 3.613 2.022 2.400; C -0.220 -1.756 -1.988; C 0.211 1.566 2.177; C -2.921 -2.590 -3.586; C 3.015 2.009 3.799; C -1.765 -3.474 -3.094; C 1.806 2.942 3.629; C -1.332 -2.787 -1.797; C 1.315 2.620 2.213; C -2.170 -1.227 2.009; C -2.728 1.374 -1.151; C 1.995 1.587 -1.931; C 2.716 -1.238 1.018; H -0.924 -2.958 1.512; H -1.221 -2.771 3.254; H -0.069 -1.706 2.419; H -2.297 0.443 -3.088; H -1.031 1.547 -2.528; H -2.550 2.196 -3.182; H 2.127 3.478 -0.843; H 1.616 3.664 -2.537; H 0.478 3.045 -1.316; H 2.941 -2.835 -0.465; H 2.944 -3.417 1.211; H 1.422 -2.904 0.446; H -4.315 -2.954 -1.940; H -4.099 -1.212 -2.314; H 4.250 2.913 2.241; H 4.189 1.121 2.146; H 0.717 -2.311 -2.208; H -0.452 -1.136 -2.884; H -0.711 2.027 2.591; H 0.492 0.730 2.861; H -3.607 -3.116 -4.265; H -2.535 -1.701 -4.108; H 3.722 2.356 4.567; H 2.689 0.991 4.063; H -0.938 -3.540 -3.818; H -2.121 -4.497 -2.892; H 1.021 2.769 4.381; H 2.120 3.994 3.703; H -1.033 -3.500 -1.009; H 0.983 3.513 1.655; H -2.297 -0.508 2.835; H -3.132 -1.751 1.892; H -3.815 1.193 -1.192; H -2.590 2.352 -0.659; H 1.425 1.142 -2.763; H 3.056 1.572 -2.228; H 2.321 -1.108 2.040; H 3.792 -1.002 1.062"}, "InC9H19O2 (the monomer)": {"search": "The learned potential OrbMol-v2 relaxed 32 shaken starts, with its groups turned and its ligands swung about the metal. DFT relaxed the shape that it has in the crystal's start, and the potential's lowest. The second ended lower, by 4.2 kJ/mol.", "net_unpaired_electrons": 0, "ligand_atoms_at_bonding_distance": "In has 2 C and 2 O", "dipole_D": 3.95, "structure_Å": "In 0.794 -0.570 0.388; O 1.163 1.085 -0.844; O -1.359 -0.038 -0.486; C 0.852 -2.194 -2.239; C 0.220 1.539 2.629; C 0.040 1.872 -1.098; C -2.597 0.163 0.252; C -3.020 1.595 -0.045; C -2.506 1.797 -1.479; C -1.183 1.035 -1.493; C 1.342 -2.317 -0.795; C 0.516 0.046 2.469; H -0.247 -2.149 -2.291; H 1.173 -3.054 -2.853; H 1.239 -1.280 -2.716; H 0.168 1.835 3.692; H -0.742 1.817 2.171; H 0.992 2.161 2.150; H 0.238 2.566 -1.944; H -0.246 2.510 -0.226; H -3.338 -0.568 -0.117; H -2.396 -0.035 1.315; H -4.107 1.734 0.046; H -2.524 2.294 0.645; H -2.359 2.858 -1.730; H -3.215 1.369 -2.206; H -0.982 0.515 -2.444; H 2.441 -2.393 -0.755; H 0.943 -3.219 -0.306; H -0.285 -0.573 2.905; H 1.440 -0.229 3.003"}}}, "run_times": ["r²SCAN single point on a molecule, to choose its spin, in VASP, 2 runs (31 to 62 atoms): 51 to 103 s each on 16 vCPUs (AMD EPYC, Intel Xeon).", "rev-vdW-DF2 relaxation of a crystal and its cell in VASP (248 atoms): 4,317 s on 32 vCPUs (AMD EPYC).", "single points on a crystal, up to r²SCAN+rVV10, in VASP (248 atoms): 743 s on 32 vCPUs (AMD EPYC).", "single points on a crystal, up to PBE0, in VASP (248 atoms): 2,236 s on 32 vCPUs (AMD EPYC).", "rev-vdW-DF2 single point on a molecule in its crystal's shape, in VASP, 2 runs (62 atoms): 128 to 168 s each on 16 vCPUs (AMD EPYC).", "a search of a molecule's shapes, with the learned potential OrbMol-v2, 3 runs (31 to 62 atoms): 98 to 286 s each on 8 vCPUs (AMD EPYC, Intel Xeon).", "rev-vdW-DF2 relaxation of a molecule in VASP, 4 runs (31 to 62 atoms): 301 to 1,965 s each on 16 vCPUs (AMD EPYC).", "single points on a molecule, up to r²SCAN+rVV10, in VASP, 2 runs (31 to 62 atoms): 267 to 764 s each on 16 vCPUs (AMD EPYC, Intel Xeon).", "single points on a molecule, up to PBE0, in VASP, 2 runs (31 to 62 atoms): 162 to 1,292 s each on 16 vCPUs (AMD EPYC)."]}